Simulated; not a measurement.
{"material": "amorphous In₀.₅Mg₀.₅O₀.₇₆N₀.₃₃ on GaN", "family": "amorphous insulators on GaN and silicon carbide", "design": {"channel": "GaN", "host": "Mg", "guest": "In", "share": 0.5, "nitrogen": 0.3}, "what": "band alignment of amorphous In₀.₅Mg₀.₅O₀.₇₆N₀.₃₃ on GaN(0001)", "method": "The line-up is the mean of 10 stacks in r²SCAN, and the insulator's edges are the median of 4 vibrating cells in dielectric-dependent PBE0. All were quenched with the learned potential PET-MAD. The channel's edges are HSE06's, with spin–orbit coupling. The code is our DFT code, but for the channel's lattice and spin–orbit shift and the permittivity, which are VASP's. The interfaces are abrupt, with no interlayer. A stack has a gap if r²SCAN gives it over 0.3 eV at its one k-point. The others are averaged in, and the barriers are unsound if they are the majority. The optical permittivity is from r²SCAN in VASP.", "check_against_measurements": {"summary": "Barriers for holes were compared with 18 photoemission values from three groups, mostly of simple oxides on GaN. A change of insulator within one group's values was 0.63 eV off, against 1.03 eV for predicting no change, but among the metal oxides alone it was hardly better than predicting no change. Barriers for electrons failed the same check (1.6 eV off, no better than no change), and oxynitrides, the interface's own dipole and the other properties are unchecked.", "properties": {"barrier for holes": {"bar": "missed, with an error in a change of 0.63 eV, where 0.5 was allowed and predicting no change gives 1.03", "least_change_taken_as_resolved": "0.65 eV"}}, "failed": {"barrier for electrons": "an error in a change of 1.63 eV, against a bar of 0.50 and 1.60 for predicting no change"}}, "known_limit": "Against 12 measured cases on GaN and SiC, ten of this method's conduction edges were within about 0.8 eV, as often high as low. MgO's was about 3 eV too low, and that of an oxide of Al and Ti 1.5 eV too high. So a change in the barrier for electrons between insulators was no better than predicting none.", "caveats": ["By our own rule, a cell is partly crystallised if its cations' strongest Bragg peak is over half a perfect crystal's. Glassy ones have 0.15 to 0.4 of it, and some lie between.", "The hybrid's gaps of these glasses can miss those of real films by about 2 eV either way. Silica's is 9.9 eV against a measured 8.9 (Afanas'ev and Stesmans, 2000), and MgO's barriers on GaN are 2.3 eV for holes and 0.1 for electrons, against a measured 1.2 and 2.8 (Supardan and colleagues, 2019)."], "why_null": "On GaN, this method put the conduction edge about 3 eV too low for MgO, and 1.5 eV too high for an oxide of Al and Ti, so it gives no barrier for electrons for insulators like those.", "against_photoemission": "This very pair wasn't compared. In the check's MgO on GaN, the insulator's conduction edge over the channel's valence edge is 2.91 eV below one group's measured value, and the barrier for holes is 1.12 eV above one group's measured value. Nitrogen moves the valence edge, and this design may miss by another amount.", "percent_of_stacks_with_a_gap": 70.0, "channel_gap_ev": 3.154, "values": {"electron_barrier_ev": null, "hole_barrier_ev": 0.397, "insulator_gap_ev": 2.05, "density_g_cm3": 5.07, "optical_permittivity": 5.028}, "standard_errors_of_sampling": {"electron_barrier_ev": null, "hole_barrier_ev": 0.117, "insulator_gap_ev": 0.074, "density_g_cm3": 0.06, "optical_permittivity": 0.046}, "partly_crystallised_but_counted_with_the_rest": {"stacks": "0 of 10", "cells_of_the_glass": "0 of 4"}, "definitions": "The barrier for holes is the channel's valence edge less the insulator's, and that for electrons is the insulator's conduction edge less the channel's. By our own rule, the glass's valence edge passes over one filled level for every 20 anions, which in oxides usually puts it 0.2 to 0.7 eV under the highest, and with nitrogen can put it further. Its conduction edge passes over up to as many empty levels that are spread over fewer than ten atoms.", "run_times": ["r²SCAN and HSE06 on the channel's crystal in our DFT code (4 atoms): 11 s on 16 vCPUs (Intel Xeon).", "melt, quench and vibrations of the glass with PET-MAD, 6 runs (129 atoms): 2,759 to 9,481 s each on 4 vCPUs (AMD EPYC).", "r²SCAN relaxation of the glass in our DFT code, with no result, 2 runs: 145 to 755 s each on 16 vCPUs (AMD EPYC).", "r²SCAN relaxation of the glass in our DFT code, 4 runs (129 atoms): 203 to 633 s each on 16 vCPUs (AMD EPYC, Intel Xeon).", "levels of the glass in our DFT code, once with HSE06 and twice with dielectric-dependent PBE0, 4 runs (129 atoms): 451 to 927 s each on 16 vCPUs (AMD EPYC, Intel Xeon).", "melt and quench of the insulator on the channel with PET-MAD, 10 runs (314 atoms): 1,053 to 3,065 s each on 16 vCPUs (AMD EPYC, Intel Xeon).", "r²SCAN relaxation of the stack in our DFT code, 10 runs (404 atoms): 424 to 1,128 s each on 16 vCPUs (AMD EPYC, Intel Xeon)."]}